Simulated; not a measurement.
{"step": "CH3CH2C(O)CHCCHCHCH* + O* → CH3CHC(O)CHCCHCHCH* + OH*", "face": "Ru(0001)", "about": "Part of a network of reactions for the thermal atomic layer deposition of Ru on itself. The slab was cut from the crystal at rev-vdW-DF2's lattice (a = 2.711, c = 4.276 Å), and is 6.4 Å thick, with its lowest 50% of atoms held. In rev-vdW-DF2's tests of this slab with Cl, CO and an adatom, a finer k-mesh than the energies' moved an energy of adsorption by up to 0.01 eV (0.5%), a wider cell (where the site was the same) by 0.01 eV (0.6%), and more held layers by 0.07 eV (3.3%), where the percentages are of those energies' mean size.", "method": "Plane-wave PAW DFT in our DFT code. rev-vdW-DF2 made the structures and vibrations, from starts that learned potentials proposed, and r²SCAN+rVV10, optB88-vdW and RPBE are single points on those structures. optB88-vdW is close kin to rev-vdW-DF2, so their agreement shows little, and RPBE has no dispersion, so it binds large fragments too weakly. A star marks what is adsorbed. Each fragment is alone in its cell on a clean face, where a film that grows is crowded and rough. Energies are electronic, with no zero-point energy unless they say so. The slab is Ru100, with its lowest 50 atoms held, in a cell of 1.59 nm² by 25 Å, with a dipole correction. Its k-mesh is 2×2 shifted for structures and 3×3 shifted for energies, which are extrapolated from a Gaussian smearing of 0.2 eV. Each energy had a search for lower electronic states. rev-vdW-DF2's also tested for a magnet, and the other methods have spin only where it found one. Wavenumbers are with the slab held still, so by the reduced mass the stretch of a bond to one of its atoms is too low, by up to about half where that atom is much the lighter. Reactants and products are each at their lowest found, and apart, from runs that aren't among those timed here. Atoms count as bonded within 1.22 times the sum of their covalent radii plus 0.1 Å, and hollows of different stacking aren't told apart.", "search": "The learned potential PET-MAD began 18 scans and 40 guesses with the bonds half made, and refined the lowest, which it also tried at 24 other places. Another learned potential climbed from 32 copies of the lowest tops. DFT tried 2 of the lowest paths, and a lower one may exist. Moves between sites and conformers are taken to be faster than the step. One calculator jumped between all these structures, which is the likely cause of any warning on its trajectory's energy.", "known_errors": ["Against 15 barriers of small molecules on Ru, Rh, Ir and NiAl, derived from measurements (three are those of functionals that match molecular beams, one of them RPBE), the mean absolute error was 0.41 eV (46% of the mean size) in rev-vdW-DF2, 0.50 (55%) in r²SCAN+rVV10, 0.35 (39%) in optB88-vdW and 0.16 (18%) in RPBE. On average rev-vdW-DF2 put the 7 from the gas 0.56 eV (77%) too low, the 5 splittings on the surface 0.29 eV (31%) too low and the 3 recombinations 0.28 eV (22%) too high. In rev-vdW-DF2, 29 differences between them of over 0.2 eV (0.87 on average) were 58% off, and 86% had the right sign. So rev-vdW-DF2 missed our pass mark (0.2 eV and 25%, with differences under 50% off and 85% right in sign). RPBE met it. Trends between faces are barely tested. No measured case had a halogen, a precursor or a large ligand, or was on Mo or a silicide.", "A random 162 steps were searched again on PET-MAD alone, about three times as hard and from another seed. In rev-vdW-DF2 its top was over 0.1 eV lower (about 14% of a typical barrier) in 24, and that much higher in 11. Only 10 of the lower ones were converged saddles that lead to the products, and those were at most 0.5 eV lower.", "As a test of the program alone, VASP made r²SCAN+rVV10 single points on the same structures for 1099 steps of smaller fragments without spin. Its barriers differed from our DFT code's by a mean 0.004 eV (0.6% of their mean size), and by at most 0.03."], "outcome": "The top is a saddle that was converged on DFT's forces, with a negative curvature along its mode. DFT relaxations from its two sides gave the structures before and after it. Those could stop at 0.05 eV/Å, so either may be a shelf and no true minimum.", "top_above_the_reactants_eV": {"rev-vdW-DF2": 1.11, "r²SCAN+rVV10": 1.27, "optB88-vdW": 1.1, "RPBE": 1.08, "range": "0.19 eV, 17% of their mean size (0.17 eV without RPBE)"}, "reaction_energy_eV": {"rev-vdW-DF2": 0.14, "r²SCAN+rVV10": 0.13, "optB88-vdW": 0.19, "RPBE": 0.36, "range": "0.23 eV, 112% of their mean size (0.06 eV without RPBE)", "signs": "agree"}, "rates": {"about": "By transition-state theory, at kT/h over the highest in free energy of the top and the two sides, with no tunnelling, diffusion or count of equivalent paths. Where two fragments meet, a constant is per site, and is to be multiplied by both coverages. The adsorbate's atoms vibrate harmonically on a rigid slab, with imaginary modes and those under 50 cm⁻¹ raised to that, which understates the entropy of what is loosely bound.", "°C": [200, 300, 400], "forward": {"rev-vdW-DF2_zero_point_change_to_the_top_eV": -0.13, "rev-vdW-DF2_prefactor_over_the_top_at_300_°C_per_s": "2.9e+12", "log10_rate_constant_per_s": {"rev-vdW-DF2": [2.0, 3.8, 5.2], "r²SCAN+rVV10": [0.3, 2.4, 4.0], "optB88-vdW": [2.0, 3.9, 5.2], "RPBE": [2.2, 4.1, 5.4], "range": [1.9, 1.7, 1.4], "range_without_RPBE": [1.7, 1.5, 1.2]}}, "backward": {"rev-vdW-DF2_zero_point_change_to_the_top_eV": -0.1, "rev-vdW-DF2_prefactor_over_the_top_at_300_°C_per_s": "7.1e+12", "log10_rate_constant_per_s": {"rev-vdW-DF2": [3.5, 5.2, 6.3], "r²SCAN+rVV10": [1.8, 3.7, 5.1], "optB88-vdW": [4.1, 5.7, 6.7], "RPBE": [6.2, 7.3, 8.2], "range": [4.4, 3.6, 3.1], "range_without_RPBE": [2.3, 2.0, 1.6]}}}, "in_rev-vdW-DF2": {"apart": {"CH3CH2C(O)CHCCHCHCH*": "C to 3 Ru (×2); H to 1 Ru; C to 1 Ru (×3); O to 1 Ru", "O*": "O to 3 Ru", "CH3CHC(O)CHCCHCHCH*": "C to 3 Ru (×2); C to 1 Ru (×4); O to 1 Ru", "OH*": "O to 3 Ru"}, "along_the_path": {"before": {"eV_against_the_top_on_the_structures_mesh": -1.09, "parting_C12–H14_Å": 1.1, "forming_H14–O19_Å": 2.59, "bonded": "C to 3 Ru (×2); H to 1 Ru; C to 1 Ru (×3); O to 1 Ru; O to 3 Ru"}, "top": {"eV_against_the_top_on_the_structures_mesh": 0.0, "parting_C12–H14_Å": 1.58, "forming_H14–O19_Å": 1.11, "bonded": "C to 3 Ru (×2); H to 1 Ru; C to 1 Ru (×3); O to 1 Ru; O to 3 Ru"}, "after": {"eV_against_the_top_on_the_structures_mesh": -0.03, "parting_C12–H14_Å": 2.0, "forming_H14–O19_Å": 1.01, "bonded": "C to 3 Ru (×2); H to 1 Ru; C to 1 Ru (×3); O to 1 Ru; O to 3 Ru"}}, "at_the_top": {"bonds_to_the_slab_Å": {"C1–Ru(s)": [2.06, 2.14, 2.17], "H2–Ru(s)": [2.01], "C3–Ru(s)": [2.24], "C5–Ru(s)": [2.25], "C7–Ru(s)": [2.1, 2.24, 2.31], "C8–Ru(s)": [2.13], "O11–Ru(s)": [2.06], "O19–Ru(s)": [2.1, 2.12, 2.19]}, "own_bonds_Å": {"C1–H2": 1.15, "C1–C3": 1.45, "C3–C5": 1.46, "C5–C7": 1.45, "C7–C8": 1.47, "C8–C10": 1.47, "C10–O11": 1.32, "C10–C12": 1.41, "C12–C15": 1.5}, "bader_charge_e": -1.82, "bader_charges_e": {"C1": -0.42, "C3": -0.08, "C5": -0.09, "C7": -0.3, "C8": -0.13, "C10": 0.66, "O11": -1.08, "C12": -0.13, "C15": 0.04, "O19": -1.01}, "work_function_eV": {"clean": 5.29, "with_it": 4.72}, "d_band_centre_of_the_bonded_atoms_when_clean_eV": -1.46, "largest_move_of_a_slab_atom_Å": 0.19, "wavenumbers_cm-1": "543i 87 111 134 143 164 215 232 253 284 309 321 354 375 429 432 443 483 502 550 571 631 667 681 703 778 811 832 839 875 937 972 990 1021 1052 1072 1088 1123 1147 1184 1253 1293 1307 1325 1344 1376 1422 1435 1527 2441 2920 2969 3001 3006 3032 3033 3051", "structure_Å": "C1 0.00 0.00 1.46; H2 -0.06 1.04 1.96; C3 -0.72 -1.06 2.14; H4 -1.51 -0.86 2.87; C5 -0.01 -2.33 2.16; H6 -0.27 -3.09 2.91; C7 1.32 -2.26 1.61; C8 2.51 -2.97 2.08; H9 3.26 -2.33 2.57; C10 2.52 -4.36 2.58; O11 1.68 -5.25 2.09; C12 3.54 -4.76 3.46; H13 3.99 -3.97 4.07; H14 4.68 -4.66 2.37; C15 3.62 -6.18 3.96; H16 4.63 -6.41 4.34; H17 3.38 -6.89 3.16; H18 2.91 -6.36 4.78; O19 5.34 -4.63 1.47; Ru(s) 1.44 -0.72 0.18; Ru(s) 0.00 1.64 0.05; Ru(s) -1.40 -0.75 0.03; Ru(s) -0.04 -3.09 0.05; Ru(s) 2.73 -3.06 -0.03; Ru(s) 1.38 -5.43 0.05; Ru(s) 4.11 -5.43 -0.04; Ru(s) 5.44 -3.07 0.04; Ru(s) 6.80 -5.45 0.05"}}, "notes": ["Whatever has over nine atoms other than H is in a wider cell than the rest. Each energy is taken against its own cell's clean slab."], "run_times": ["a search for a fragment's poses with the learned potential PET-MAD (118 atoms): 731 s on 16 vCPUs (AMD EPYC).", "a search for a step's saddles with the learned potential PET-MAD (119 atoms): 1,553 s on 16 vCPUs (AMD EPYC).", "rev-vdW-DF2 search for a saddle and its ends in our DFT code, with the learned potential PET-MAD choosing the steps (119 atoms): 1,504 s on 16 vCPUs (AMD EPYC).", "rev-vdW-DF2 relaxation of a slab in our DFT code (100 atoms): 82 s on 16 vCPUs (AMD EPYC).", "rev-vdW-DF2 single point on a slab in our DFT code, with a search for lower electronic states, 3 runs (100 to 119 atoms): 47 to 1,269 s each on 16 vCPUs (AMD EPYC).", "r²SCAN+rVV10 single point on a slab in our DFT code, with a search for lower electronic states, 2 runs (100 to 119 atoms): 266 to 456 s each on 16 vCPUs (AMD EPYC).", "optB88-vdW single point on a slab in our DFT code, with a search for lower electronic states, 2 runs (100 to 119 atoms): 78 to 198 s each on 16 vCPUs (AMD EPYC).", "RPBE single point on a slab in our DFT code, with a search for lower electronic states, 2 runs (100 to 119 atoms): 54 to 143 s each on 16 vCPUs (AMD EPYC).", "searches for saddles and their ends with a learned potential, and not DFT (119 atoms): 22 s on one shared H100.", "rev-vdW-DF2 force constants of an adsorbate by finite differences in our DFT code, 4 runs (119 atoms): 1,134 to 1,586 s each on 16 vCPUs (AMD EPYC)."]}